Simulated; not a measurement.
{"formula": "Ti5Ta5Ge6", "space_group": "Amm2", "property": "orbital make-up of the electronic states", "method": {"name": "r²SCAN, with Löwdin's projections of the states", "program": "our DFT code", "known_error": "In our tests on 61 crystals, our DFT code and VASP agreed within 0.05 eV on a centre and 1 point on a share nine times in ten, but another choice of orbitals often changes a share by 10 to 60% of itself, and typically moves a centre by 0.1 eV, or by 0.3 for an early metal's d and 0.7 for a metal's p."}, "notes": ["Our DFT code projects the states on free atoms' orbitals, made orthogonal by Löwdin's method, and our own script averages over energy, so counts and shares are approximate.", "A shell's centre is the mean energy of the middle 80% of its filled states, over all its element's atoms, and its marks are the means around their 10% and 90% points. Its count includes its share of the bonds, so a formally empty shell has one too.", "Energies are from the Fermi level, and states are counted down to −17 eV. A shell may have gaps between its marks, so its centre is a mean and needn't be a level. Weight in a distant band can pull a mark far out, and the centre too.", "Densities of states are of both spins, and are converged to about 5%, except beside narrow peaks and in dips. Those at the Fermi level are averaged over about 0.1 eV, so beside a steep edge they take in its tail.", "The rest of the states lies in shells that aren't named, such as most elements' outer s, or in no orbital, as between the atoms. Most metals' empty p shells aren't projected on, so their neighbours' counts and shares take in part of that weight.", "These states are calculated without spin–orbit coupling, which would split Ta 5d."], "structure": {"cell": {"a": 5.142, "b": 13.395, "c": 7.463}, "sites": [["Ti", "2a", 0, 0, 0], ["Ti", "8f", 0.2487, 0.1659, 0.282], ["Ta", "2b", 0.5, 0, 0.5825], ["Ta", "4d", 0, 0.1265, 0.6497], ["Ta", "4e", 0.5, 0.1206, 0.9007], ["Ge", "2a", 0, 0, 0.3774], ["Ge", "2b", 0.5, 0, 0.183], ["Ge", "4d", 0, 0.1951, 0.978], ["Ge", "4e", 0.5, 0.2013, 0.58]], "relaxed_in": "r²SCAN", "starting_structure": "a calculated one from the Alexandria database"}, "values": {"filled_shells": {"Ti 3d": {"electrons_per_atom": 3.0, "centre_eV": -1.78, "lower_mark_eV": -5.2, "upper_mark_eV": -0.3}, "Ta 5d": {"electrons_per_atom": 4.1, "centre_eV": -2.34, "lower_mark_eV": -5.9, "upper_mark_eV": -0.5}, "Ge 4s": {"electrons_per_atom": 1.3, "centre_eV": -9.54, "lower_mark_eV": -11.1, "upper_mark_eV": -5.7}, "Ge 4p": {"electrons_per_atom": 3.1, "centre_eV": -3.61, "lower_mark_eV": -6.3, "upper_mark_eV": -1.8}}, "states_at_the_fermi_level_per_eV_per_atom": 0.67, "mean_states_per_eV_per_atom_in_ranges_from_the_fermi_level": {"−1.5 to 0 eV": 0.63, "−0.3 to 0 eV": 0.69, "0 to 0.3 eV": 0.57, "0 to 1.5 eV": 0.59}, "shares_at_the_fermi_level_percent": {"Ti 3d": 49, "Ta 5d": 38, "Ge 4p": 5, "Ge 4s": 1, "the rest": 6}, "states_at_the_fermi_level_per_eV_per_atom_of_its_element": {"Ti 3d": 1.05, "Ta 5d": 0.82, "Ge 4s": 0.02, "Ge 4p": 0.098}}, "ground_state": {"method": "r²SCAN", "program": "our DFT code", "energy_above_hull_meV_per_atom": 16, "magnetic_order": "none"}, "notes_on_the_results": {"notes": ["Within 1.5 eV of the Fermi level the density of states, per eV and atom and averaged over about 0.1 eV, is highest (0.78) at the lower end of that range. Within 1.5 eV of the Fermi level it is lowest (0.42) at +0.30 eV."]}, "run_times": {"this_property": ["Our DFT code, r²SCAN single point with density of states (16 atoms, 252 k-points, 1,300-point k-mesh for the density of states): 2.2 min on 16 vCPUs (Intel Xeon)."]}}